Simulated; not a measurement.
{"formula": "Na2Ta4O11", "space_group": "R-3c", "property": "point defect", "of": {"defect": "Gd on Na's site"}, "method": {"name": "HSE06 supercell at one k-point, with the atoms held where r²SCAN left them after a search in PBEsol, and corrected for its size, with the 4f electrons of Gd held in the core, as many as Gd³⁺ has", "program": "VASP 6.6.1, with our DFT code for the band gap and the permittivities, and pydefect 0.10.1 for the correction", "known_error": "This sort of defect wasn't checked systematically, but donors' levels deeper than 0.1 eV were 0.3 eV from measured ones on average, and anion vacancies' 0.5 eV; any level at which the 4f shell of Gd gains or loses an electron is missing, and so is any charge that needs one."}, "notes": ["Charges from +2 to 0 were calculated, in a supercell of 102 atoms whose images lie 10.8 Å apart. There, at one mean-value k-point, away from Γ, VASP relaxed ten defect structures with PBEsol, and then, with r²SCAN, the best at each charge that the defect held. A relaxation stops, often at its first step in the second functional, once it is predicted to gain under 4 meV more in the first or 8 meV in the second, and that gain is counted. One that runs out of steps may have up to 50 meV left. The size correction (after Kumagai and Oba) uses a static permittivity of 43 to 75 by axis.", "The 4f electrons of Gd are held in the core, so any band edge, level or trapping that they would bring is left out.", "Only the nearest neighbours are listed, so longer bonds may be left out.", "In such a compound of Ta, HSE06's gap may be too wide as well as too narrow, and the levels' depths err with it.", "The remaining notes are on the crystal's structure and ground state.", "In a wide-gap oxide of Ti, V, Nb, Ta, Mo or W, the gap in r²SCAN is typically 0 to 15% below the measured edge of absorption, by our tests.", "With spin–orbit coupling a gap in r²SCAN is usually too narrow, so it needn't be nearer the real one than the gap without."], "caution": "Some of these results are doubtful; see the notes after them.", "structure": {"cell": {"a": 6.212, "c": 36.685}, "sites": [["Na", "12c", 0, 0, 0.1655], ["Ta", "6b", 0, 0, 0], ["Ta", "18e", 0.3633, 0, 0.25], ["O", "12c", 0, 0, 0.0939], ["O", "18e", 0.752, 0, 0.25], ["O", "36f", 0.0319, 0.2775, 0.5307]], "relaxed_in": "r²SCAN", "starting_structure": "a measured one from the Crystallography Open Database"}, "values": {"host_band_gap_eV": 5.01, "stable_charges": null, "transition_levels": [{"charges": "+2/+1", "above_valence_band_eV": null, "below_conduction_band_eV": null}, {"charges": "+1/0", "above_valence_band_eV": null, "below_conduction_band_eV": null}]}, "ground_state": {"method": "r²SCAN", "program": "our DFT code", "energy_above_hull_meV_per_atom": 0, "magnetic_order": "none"}, "notes_on_the_results": {"notes": ["VASP then ran HSE06 on two of the defect's structures and on the perfect cell, with the atoms held. Those are the states that were stable in r²SCAN or might become so, and the hybrid hasn't tested any other charge. The valence-band top is the perfect cell's highest level, moved by r²SCAN's step from its k-point to the true top, and the gap of 5.0 eV is HSE06's by our DFT code. These values leave out spin–orbit coupling, which narrows the ground state's gap by 0.13 eV.", "As the Fermi level rises through the gap, the defect's charge seems to go from +2 to +1, then 0. (+2/+1) isn't settled: at a charge of +1, the study in r²SCAN, with self-interaction taken out, traps its electron, and the hybrid binds it less than that study does, and by under 0.6 eV if at all, on a structure from that study. (+1/0) isn't settled: at a charge of +1, the study in r²SCAN, with self-interaction taken out, traps its electron, and the hybrid binds it less than that study does, and by under 0.6 eV if at all, on a structure from that study. It isn't known whether the defect can turn negative.", "Counting from the valence-band top, the study from r²SCAN's energies, in the same gap, has (+2/+1) at 4.62 eV; (+1/0) not settled. That study's energy at a charge of +1 isn't plain r²SCAN's, whose self-interaction tends to spread a carrier. The trapped electron's energy is taken from its orbital, as calculated in the same structure without that carrier. Not all of that study's levels are settled.", "At a charge of +2, it has 7 O at 2.32 to 2.52 Å, where Na had 7 O at 2.45 to 2.72 Å.", "With self-interaction taken out, the study in r²SCAN traps an electron 0.40 eV from the conduction-band bottom, at a charge of +1. Methods can differ by half an eV or more on such a carrier, even on one structure.", "These further numbers aren't settled. A state at a charge of +1 isn't counted, since a carrier is bound less than in r²SCAN with its self-interaction taken out. If it is counted, then by HSE06's own states, at +2 and +1, (+2/+1) lies 0.15 eV below the conduction-band bottom. The energy of so spread an electron depends on the cell. At its one k-point, the perfect crystal's lowest empty level lies 0.02 eV above the conduction-band bottom, and the electron gains up to 0.11 eV by exchange with itself.", "The remaining notes are on the crystal's structure and ground state.", "The ground state's band edges weren't searched for again with spin–orbit coupling, so its gap with that may be too wide."]}, "run_times": {"this_property": ["Our DFT code, r²SCAN single point (34 atoms, 32 k-points): 26 s on 4 vCPUs (Intel Xeon).", "Our DFT code, HSE06 single point (34 atoms, 16 k-points): 34 s on 16 vCPUs (AMD EPYC).", "Our DFT code, r²SCAN single point with band energies (34 atoms, 50 k-points, bands at 4 k-points): 13 s on 4 vCPUs (AMD EPYC).", "Our DFT code, r²SCAN DFPT Γ-point phonons, permittivity and Born charges with their ground state (34 atoms, 32 k-points, further k-points of its own for the field's response): 93 s on 16 vCPUs (AMD EPYC).", "pydefect, finite-size charge corrections, 15 runs: 2 to 7 s each on 4 vCPUs, summing to 38 s.", "Its runs, timed or not, include those on the perfect crystal, and the semilocal search for the defect's structures."]}}